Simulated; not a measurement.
{"step": "Al(CH3)Cl2* → Al(CH3)Cl* + Cl*", "face": "Co(0001)", "about": "Part of a network of reactions for the thermal atomic layer deposition of Co on itself. The slab was cut from the crystal at rev-vdW-DF2's lattice (a = 2.478, c = 4.003 Å), and is 6.0 Å thick, with its lowest 50% of atoms held. It's a magnet in rev-vdW-DF2, with up to 1.7 μB on an atom, and the learned potentials that proposed its structures take no spin. In rev-vdW-DF2's tests of this slab with Cl, CO and an adatom, a finer k-mesh than the energies' moved an energy of adsorption by up to 0.02 eV (1.2%), a wider cell (where the site was the same) by 0.01 eV (0.7%), and more held layers by 0.02 eV (0.9%), where the percentages are of those energies' mean size. r²SCAN+rVV10 makes the clean slab a stronger magnet than rev-vdW-DF2 does (1.80 μB an atom against 1.67), and can stand apart on it: counted from CH₄ and H₂, it puts a C atom 0.67 eV higher, against at most 0.13 on the pure metals without spin.", "method": "Plane-wave PAW DFT in our DFT code. rev-vdW-DF2 made the structures and vibrations, from starts that learned potentials proposed, and r²SCAN+rVV10, optB88-vdW and RPBE are single points on those structures. optB88-vdW is close kin to rev-vdW-DF2, so their agreement shows little, and RPBE has no dispersion, so it binds large fragments too weakly. A star marks what is adsorbed. Each fragment is alone in its cell on a clean face, where a film that grows is crowded and rough. Energies are electronic, with no zero-point energy unless they say so. The slab is Co64, with its lowest 32 atoms held, in a cell of 0.85 nm² by 22.5 Å, with a dipole correction. Its k-mesh is 2×2 shifted for structures and 3×3 shifted for energies, which are extrapolated from a Gaussian smearing of 0.2 eV. Each energy had a search for lower electronic states. rev-vdW-DF2's also tested for a magnet, and the other methods have spin only where it found one. Wavenumbers are with the slab held still, so by the reduced mass the stretch of a bond to one of its atoms is too low, by up to about half where that atom is much the lighter. Reactants and products are each at their lowest found, and apart, from runs that aren't among those timed here. Free molecules and solids were relaxed in rev-vdW-DF2 too, in cells and meshes of their own, and each method has one cutoff for them and the slab. Atoms count as bonded within 1.22 times the sum of their covalent radii plus 0.1 Å, and hollows of different stacking aren't told apart.", "search": "The learned potential PET-MAD began 18 scans and 40 guesses with the bonds half made, and refined the lowest, which it also tried at 24 other places. Another learned potential climbed from 32 copies of the lowest tops. DFT tried 3 of the lowest paths, and a lower one may exist. Moves between sites and conformers are taken to be faster than the step. One calculator jumped between all these structures, which is the likely cause of any warning on its trajectory's energy.", "known_errors": ["Against 15 barriers of small molecules on Ru, Rh, Ir and NiAl, derived from measurements (three are those of functionals that match molecular beams, one of them RPBE), the mean absolute error was 0.41 eV (46% of the mean size) in rev-vdW-DF2, 0.50 (55%) in r²SCAN+rVV10, 0.35 (39%) in optB88-vdW and 0.16 (18%) in RPBE. On average rev-vdW-DF2 put the 7 from the gas 0.56 eV (77%) too low, the 5 splittings on the surface 0.29 eV (31%) too low and the 3 recombinations 0.28 eV (22%) too high. In rev-vdW-DF2, 29 differences between them of over 0.2 eV (0.87 on average) were 58% off, and 86% had the right sign. So rev-vdW-DF2 missed our pass mark (0.2 eV and 25%, with differences under 50% off and 85% right in sign). RPBE met it. Trends between faces are barely tested. No measured case had a halogen, a precursor or a large ligand, or was on Mo or a silicide.", "In all 26 whole reactions that were checked against tabulated enthalpies (of metal halides, carbonyls and RuO₄), all four methods put the way from the gaseous precursor to the film too far uphill, by a mean 1.6 to 1.9 eV a molecule (47% to 57% of the mean size). Their spread doesn't show this error, and how it's shared among the steps is unknown.", "A random 162 steps were searched again on PET-MAD alone, about three times as hard and from another seed. In rev-vdW-DF2 its top was over 0.1 eV lower (about 14% of a typical barrier) in 24, and that much higher in 11. Only 10 of the lower ones were converged saddles that lead to the products, and those were at most 0.5 eV lower.", "As a test of the program alone, VASP made r²SCAN+rVV10 single points on the same structures for 1099 steps of smaller fragments without spin. Its barriers differed from our DFT code's by a mean 0.004 eV (0.6% of their mean size), and by at most 0.03."], "outcome": "The top is a saddle that was converged on DFT's forces, with a negative curvature along its mode. DFT relaxations from its two sides gave the structures before and after it. Those could stop at 0.05 eV/Å, so either may be a shelf and no true minimum. The Al–Cl distance is already 3.09 Å in the minimum before this saddle, as such a bond is stretched in the reactant too.", "top_above_the_reactants_eV": {"rev-vdW-DF2": 0.01, "r²SCAN+rVV10": -0.02, "optB88-vdW": 0.03, "RPBE": 0.03, "range": "0.05 eV, of values near zero (0.05 eV without RPBE)"}, "top_above_the_free_molecule_eV": {"rev-vdW-DF2": -1.84, "r²SCAN+rVV10": -2.05, "optB88-vdW": -1.76, "RPBE": -0.49, "range": "1.56 eV, 102% of their mean size (0.29 eV without RPBE)", "signs": "agree"}, "reaction_energy_eV": {"rev-vdW-DF2": -0.03, "r²SCAN+rVV10": -0.09, "optB88-vdW": -0.03, "RPBE": -0.13, "range": "0.10 eV, of values near zero (0.06 eV without RPBE)", "signs": "too near zero to tell"}, "rates": {"about": "By transition-state theory, at kT/h over the highest in free energy of the top and the two sides, with no tunnelling, diffusion or count of equivalent paths. Where two fragments meet, a constant is per site, and is to be multiplied by both coverages. The adsorbate's atoms vibrate harmonically on a rigid slab, with imaginary modes and those under 50 cm⁻¹ raised to that, which understates the entropy of what is loosely bound.", "°C": [200, 300, 400], "forward": {"rev-vdW-DF2_zero_point_change_to_the_top_eV": -0.01, "rev-vdW-DF2_prefactor_over_the_top_at_300_°C_per_s": "1.8e+12", "log10_rate_constant_per_s": {"rev-vdW-DF2": [12.2, 12.2, 12.2], "r²SCAN+rVV10": [12.5, 12.4, 12.4], "optB88-vdW": [12.0, 12.1, 12.1], "RPBE": [12.0, 12.1, 12.1], "range": [0.5, 0.3, 0.3], "range_without_RPBE": [0.5, 0.3, 0.3]}}, "backward": {"rev-vdW-DF2_zero_point_change_to_the_top_eV": 0.0, "rev-vdW-DF2_prefactor_over_the_top_at_300_°C_per_s": "1.7e+12", "log10_rate_constant_per_s": {"rev-vdW-DF2": [11.9, 11.9, 12.0], "r²SCAN+rVV10": [11.5, 11.6, 11.7], "optB88-vdW": [11.6, 11.8, 11.8], "RPBE": [10.6, 10.9, 11.1], "range": [1.3, 1.0, 0.9], "range_without_RPBE": [0.4, 0.3, 0.3]}}, "from_the_gas": {"about": "Of an ideal gas that is trapped at every collision, and then either leaves or takes this step, on 15 sites a nm².", "collisions_per_site_and_s_at_10_Pa": [7600.0, 6900.0, 6400.0], "log10_chance_per_collision": {"rev-vdW-DF2": [0.0, 0.0, 0.0], "r²SCAN+rVV10": [0.0, 0.0, 0.0], "optB88-vdW": [0.0, 0.0, 0.0], "RPBE": [-0.2, -0.7, -1.1], "range": [0.2, 0.7, 1.1], "range_without_RPBE": [0.0, 0.0, 0.0]}}}, "in_rev-vdW-DF2": {"apart": {"Al(CH3)Cl2*": "Al to 3 Co; Cl to 1 Co; Cl to 3 Co", "Al(CH3)Cl*": "Al to 3 Co; Cl to 1 Co", "Cl*": "Cl to 3 Co"}, "along_the_path": {"before": {"eV_against_the_top_on_the_structures_mesh": -0.01, "parting_Al1–Cl7_Å": 3.09, "bonded": "Al to 3 Co; Cl to 1 Co; Cl to 3 Co"}, "top": {"eV_against_the_top_on_the_structures_mesh": 0.0, "parting_Al1–Cl7_Å": 3.07, "bonded": "Al to 3 Co; Cl to 1 Co; Cl to 3 Co"}, "after": {"eV_against_the_top_on_the_structures_mesh": -0.25, "parting_Al1–Cl7_Å": 4.68, "bonded": "Al to 4 Co; Cl to 3 Co (×2)"}}, "at_the_top": {"bonds_to_the_slab_Å": {"Al1–Co(s)": [2.37, 2.59, 2.59], "Cl6–Co(s)": [2.44], "Cl7–Co(s)": [2.35, 2.36, 2.36]}, "own_bonds_Å": {"Al1–C2": 1.95, "C2–H3": 1.1, "C2–H4": 1.1, "C2–H5": 1.1, "Al1–Cl6": 2.34}, "bader_charge_e": -0.0, "bader_charges_e": {"Al1": 1.9, "C2": -0.72, "H3": 0.02, "H4": 0.01, "H5": 0.01, "Cl6": -0.7, "Cl7": -0.54}, "work_function_eV": {"clean": 5.21, "with_it": 4.88}, "d_band_centre_of_the_bonded_atoms_when_clean_eV": -1.39, "moment_of_the_cell_μB": {"clean": 106.89, "with_it": 106.13}, "largest_move_of_a_slab_atom_Å": 0.06, "wavenumbers_cm-1": "28i 47 65 85 106 109 118 126 143 210 238 284 632 643 667 1164 1392 1398 2940 3017 3029", "structure_Å": "Al1 0.00 0.00 2.04; C2 -0.77 0.04 3.84; H3 -0.22 0.73 4.49; H4 -1.82 0.35 3.80; H5 -0.72 -0.97 4.28; Cl6 2.32 -0.12 2.32; Cl7 0.30 3.05 1.90; Co(s) -0.98 -0.57 -0.04; Co(s) 0.26 1.60 0.03; Co(s) 1.55 -0.55 0.05; Co(s) 1.55 3.76 0.04; Co(s) -0.98 3.76 0.04"}}, "notes": ["Past the top further bonds part, to give Al(CH3)* + 2 Cl*, so the path doesn't end at the equation's products, and any backward rate follows only from detailed balance.", "No barrier was sought between the gas and its adsorbed state."], "run_times": ["a search for a fragment's poses with the learned potential PET-MAD (71 atoms): 869 s on 16 vCPUs (Intel Xeon).", "a search for a step's saddles with the learned potential PET-MAD (71 atoms): 760 s on 16 vCPUs (AMD EPYC).", "rev-vdW-DF2 search for a saddle and its ends in our DFT code, with the learned potential PET-MAD choosing the steps, 6 runs (71 atoms): 662 to 4,630 s each on 16 vCPUs (Intel Xeon).", "rev-vdW-DF2 relaxation of a slab in our DFT code (64 atoms): 82 s on 16 vCPUs (Intel Xeon).", "rev-vdW-DF2 single point on a slab in our DFT code, with a search for lower electronic states, 3 runs (64 to 71 atoms): 138 to 294 s each on 16 vCPUs (Intel Xeon).", "r²SCAN+rVV10 single point on a slab in our DFT code, with a search for lower electronic states, 2 runs (64 to 71 atoms): 241 to 409 s each on 16 vCPUs (AMD EPYC).", "optB88-vdW single point on a slab in our DFT code, with a search for lower electronic states, 2 runs (64 to 71 atoms): 251 to 277 s each on 16 vCPUs (AMD EPYC, Intel Xeon).", "RPBE single point on a slab in our DFT code, with a search for lower electronic states, 2 runs (64 to 71 atoms): 124 to 155 s each on 16 vCPUs (AMD EPYC).", "searches for saddles and their ends with a learned potential, and not DFT (71 atoms): 26 s on one shared H100.", "rev-vdW-DF2 force constants of an adsorbate by finite differences in our DFT code, 2 runs (71 atoms): 321 to 963 s each on 16 vCPUs (AMD EPYC, Intel Xeon)."]}